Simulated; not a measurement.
{"formula": "Sr3Mn2MoO9", "space_group": "P-3m1", "property": "orbital make-up of the electronic states", "method": {"name": "r²SCAN+U (U = 1.7 eV on Mn and 2.7 eV on Mo), with Löwdin's projections of the states", "program": "our DFT code", "known_error": "In our tests on eleven compounds of Cr to Ni, VASP's U, which acts on other orbitals than our DFT code's, gave the d states 1 to 9 points more of the valence edge, in one made the lowest empty state another band's, and moved the d states' centre up by up to 0.4 eV and the anion's p down by up to 0.6 in the five where those were compared, while another choice of orbitals often changes a share by 10 to 60% of itself."}, "notes": ["Our DFT code projects the states on free atoms' orbitals, made orthogonal by Löwdin's method, and our own script averages over energy, so counts and shares are approximate.", "A shell's centre is the mean energy of the middle 80% of its filled states, over all its element's atoms, and its marks are the means around their 10% and 90% points. Its count includes its share of the bonds, so a formally empty shell has one too.", "What a shell has below the lowest energy that is counted, as in the 2s bands of N, O and F, is left out, so its count can be short.", "Energies are from the Fermi level, and states are counted down to −12 eV. A shell may have gaps between its marks, so its centre is a mean and needn't be a level. Weight in a distant band can pull a mark far out, and the centre too.", "The U lowers the filled states of the shell that it acts on and raises the empty ones, so these figures depend on its size.", "Densities of states are of both spins, and are converged to about 5%, except beside narrow peaks and in dips. Those at the Fermi level are averaged over about 0.1 eV, so beside a steep edge they take in its tail.", "The rest of the states lies in shells that aren't named, such as most elements' outer s, or in no orbital, as between the atoms. Most metals' empty p shells aren't projected on, so their neighbours' counts and shares take in part of that weight.", "The empty d shell of Sr is projected on for the shares, and not for the counts.", "The d shell of Sr is wide enough to take in part of the neighbours' states, so its weight at the Fermi level can be too high.", "The remaining notes are on the crystal's structure and ground state.", "r²SCAN+U can choose the wrong magnetic order, or give one to a crystal that really has none."], "caution": "The crystal's structure or ground state is in some doubt; see the notes after the results.", "values": {"filled_shells": {"Mn 3d": {"electrons_per_atom": 4.9, "centre_eV": -4.11, "lower_mark_eV": -6.3, "upper_mark_eV": -1.2}, "Mo 4d": {"electrons_per_atom": 3.3, "centre_eV": -6.4, "lower_mark_eV": -7.4, "upper_mark_eV": -4.6}, "O 2p": {"electrons_per_atom": 5.1, "centre_eV": -4.05, "lower_mark_eV": -6.6, "upper_mark_eV": -2.1}}, "states_at_the_fermi_level_per_eV_per_atom": 0.031, "mean_states_per_eV_per_atom_in_ranges_from_the_fermi_level": {"−1.5 to 0 eV": 0.088, "−0.3 to 0 eV": 0.077, "0 to 0.3 eV": 0.017, "0 to 1.5 eV": 0.32}, "shares_at_the_fermi_level_percent": {"Mn 3d": 53, "O 2p": 36, "Mo 4d": 3, "the rest": 9}, "states_at_the_fermi_level_per_eV_per_atom_of_its_element": {"Sr 4d": 0.0, "Mn 3d": 0.12, "Mo 4d": 0.012, "O 2p": 0.019}}, "structure": {"cell": {"a": 5.556, "c": 6.843}, "sites": [["Sr", "1a", 0, 0, 0], ["Sr", "2d", "1/3", "2/3", 0.3154], ["Mn", "2d", "1/3", "2/3", 0.8415], ["Mo", "1b", 0, 0, 0.5], ["O", "3e", 0.5, 0, 0], ["O", "6i", 0.1621, 0.8379, 0.6606]], "relaxed_in": "r²SCAN+U (U = 1.7 eV on Mn and 2.7 eV on Mo)", "starting_structure": "a calculated one from the Alexandria database"}, "ground_state": {"method": "r²SCAN+U", "program": "our DFT code", "energy_above_hull_meV_per_atom": 9, "magnetic_order": "ferromagnetic", "kind_of_order_is_decided_in_this_method": false}, "notes_on_the_results": {"notes": ["Within 1.5 eV of the Fermi level the density of states, per eV and atom and averaged over about 0.1 eV, is highest (0.75) at +1.30 eV. It stays above half of that from +0.83 to +1.48 eV. Within 1.5 eV of the Fermi level it is lowest (0.016) at +0.15 eV.", "The remaining notes are on the crystal's structure and ground state.", "The Mn ions lie on a symmetry axis and, by a rough count from the net moment, may have their d level partly filled, and no run started from a Jahn–Teller distortion that alternates from ion to ion. So r²SCAN+U could have missed a gap that needs such a distortion, or an order of the orbitals or charges.", "The electrons with a U may settle in several states, and this is the lowest that a search found in this cell.", "The crystal comes out as a metal with its U, which suits insulators: a U favours moments, and an order of charges or orbitals that would open a gap can be missed."]}, "run_times": {"this_property": ["Our DFT code, r²SCAN+U single point with density of states, 2 runs (15 atoms, 320 k-points, 1,960-point k-mesh for the density of states, spin-polarised): 48 to 56 s each on 16 vCPUs (AMD EPYC).", "Of these, the runs added for the analysis of the shells (methods run: r²SCAN+U) used 13 vCPU-minutes.", "Of these, the runs added for the analysis of the Fermi level (methods run: r²SCAN+U) used 15 vCPU-minutes.", "A calculation may also rest on runs that weren't added for it."]}}